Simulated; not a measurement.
{"material": "CoAl(110) on TiSi₂(111) (C54 structure)", "family": "metal films on silicides and a germanide", "design": {"metal": "CoAl(110)", "substrate": "TiSi2(111)"}, "interface": "CoAl(110) on TiSi₂(111) (C54 structure)", "metal_structure": "caesium chloride", "model": "A clean film on a clean face, at 0 K. It is strained to a common cell with at least six of its atoms to a layer, and never to a smaller one or a multiple of that, even where the two lattices match, so it usually meets the face at many different sites. The work of adhesion is the work to part them, or twice the metal's surface energy if that is less. The contact angle follows from it by the Young–Dupré equation.", "method": "r²SCAN+rVV10 with PAW at 450 eV, in the DFT code. The learned potential PET-MAD searched for the face's reconstruction and the film's placing, and DFT relaxed the lowest that it found, with the ceramic's lower half held and the film's outer layers rigid. There is no dipole correction. Each material's crystal and surface energy, and an insulator's band edges, were calculated once beforehand, and aren't among this design's timed runs.", "check_against_measurements": {"summary": "No measurement of wetting was found for these crystals, so the values are unchecked. On insulating oxides and halides, the same method's changes were 0.73 J/m² off, against 0.84 for predicting none.", "properties": {}}, "warnings": ["The film is perfectly ordered, and none of its elements is let gather at a face. Its contact angle is only formal."], "work_of_adhesion_J_per_m2": 3.29, "work_to_part_J_per_m2": 3.29, "work_to_part_before_sides_relax_J_per_m2": 4.14, "work_to_part_by_PET_MAD_J_per_m2": 2.88, "given_back_as_sides_relax_J_per_m2": {"film": 0.24, "ceramic": 0.61}, "contact_angle_degrees": 77, "metal_surface_energy_J_per_m2": 2.67, "ceramic_surface_energy_mean_of_both_faces_J_per_m2": 1.87, "first_layer_above_highest_ceramic_atom_angstrom": 1.61, "first_layer_to_nearest_ceramic_atom": {"Al–Si": {"least_angstrom": 2.42, "mean_angstrom": 2.5, "film_atoms": 4, "film_atoms_near_the_least": 4, "near_means_within_angstrom": 0.35}, "Al–Ti": {"least_angstrom": 2.89, "mean_angstrom": 3.03, "film_atoms": 4, "film_atoms_near_the_least": 4, "near_means_within_angstrom": 0.35}, "Co–Si": {"least_angstrom": 2.13, "mean_angstrom": 2.25, "film_atoms": 4, "film_atoms_near_the_least": 4, "near_means_within_angstrom": 0.35}, "Co–Ti": {"least_angstrom": 2.91, "mean_angstrom": 3.0, "film_atoms": 4, "film_atoms_near_the_least": 4, "near_means_within_angstrom": 0.35}}, "in_the_top_angstrom_of_a_cell_of_the_bare_face": "2 Si and 1 Ti", "area_angstrom2": 44.9, "film_principal_strains": [0.0391, -0.0376], "angle_as_laid_between_film_shortest_in_plane_bond_and_face_shortest_repeat_degrees": 29.7, "k_mesh": [5, 3, 1], "crystals": ["TiSi₂ is indexed in Fddd, with a = 4.771 Å, b = 8.210 Å, c = 8.514 Å, as DFT relaxed it. It started from the Crystallography Open Database's entry 1532210, which PET-MAD relaxed first.", "CoAl is indexed in Pm-3m, with a = 2.818 Å, as DFT relaxed it. It started from the Materials Project's entry mp-284, which PET-MAD relaxed first."], "structure_relaxed_by_PET_MAD": {"cell_angstrom": [[1.198, 4.73, 0.0], [-9.495, 0.0, 0.0], [0.0, 0.0, 28.843]], "elements": ["Si", "Si", "Si", "Si", "Ti", "Ti", "Ti", "Ti", "Si", "Si", "Si", "Si", "Si", "Si", "Si", "Si", "Ti", "Ti", "Ti", "Ti", "Si", "Si", "Si", "Si", "Si", "Si", "Si", "Si", "Ti", "Ti", "Ti", "Ti", "Si", "Si", "Si", "Si", "Al", "Al", "Al", "Al", "Co", "Co", "Co", "Co", "Al", "Al", "Al", "Al", "Co", "Co", "Co", "Co", "Al", "Al", "Al", "Al", "Co", "Co", "Co", "Co", "Al", "Al", "Al", "Al", "Co", "Co", "Co", "Co"], "positions_angstrom": [[-3.672, 2.64, 5.5], [-8.419, 2.64, 5.5], [-2.392, 0.714, 6.138], [-7.14, 0.714, 6.138], [-1.236, 2.984, 6.47], [-5.983, 2.984, 6.47], [-0.063, 0.208, 7.251], [-4.811, 0.208, 7.251], [-3.605, 2.415, 7.841], [-8.353, 2.415, 7.841], [-1.215, 4.353, 8.609], [-5.963, 4.353, 8.609], [-1.292, 1.83, 8.888], [-6.039, 1.83, 8.888], [-3.648, 3.791, 9.843], [-8.396, 3.791, 9.843], [-3.618, 1.25, 10.164], [-8.366, 1.25, 10.164], [-1.253, 3.151, 11.084], [-6.0, 3.187, 11.097], [-1.22, 0.602, 11.37], [-5.955, 0.671, 11.395], [-3.573, 2.524, 12.334], [-8.352, 2.599, 12.395], [-3.67, 0.061, 12.642], [-8.463, 0.095, 12.633], [-1.29, 1.953, 13.364], [-6.086, 1.983, 13.58], [-0.067, 4.22, 14.081], [-4.863, 4.156, 13.666], [-3.672, 1.445, 14.832], [-8.381, 1.402, 14.831], [-2.898, 3.79, 15.276], [-7.224, 3.636, 15.317], [-1.097, 2.248, 15.621], [-6.146, 0.587, 15.754], [0.977, 5.513, 17.373], [-5.839, 6.855, 17.439], [-1.577, 4.56, 17.314], [-3.271, 7.916, 17.362], [-1.17, 6.932, 17.384], [1.523, 7.884, 17.252], [-3.693, 5.584, 17.472], [-6.428, 4.48, 17.36], [0.251, 7.416, 19.345], [1.704, 3.843, 19.367], [-2.412, 6.24, 19.407], [-5.103, 5.03, 19.391], [-0.342, 5.046, 19.354], [2.309, 6.211, 19.363], [-3.013, 3.872, 19.376], [-4.515, 7.406, 19.39], [0.984, 5.632, 21.351], [-5.838, 6.815, 21.351], [-1.689, 4.45, 21.351], [-3.164, 7.998, 21.351], [-1.09, 6.815, 21.351], [1.584, 7.998, 21.351], [-3.763, 5.633, 21.351], [-6.437, 4.45, 21.351], [0.247, 7.406, 23.343], [1.722, 3.859, 23.343], [-2.426, 6.224, 23.343], [-5.1, 5.041, 23.343], [-0.352, 5.041, 23.343], [2.321, 6.224, 23.343], [-3.026, 3.859, 23.343], [-4.501, 7.406, 23.343]]}, "structure_relaxed_by_DFT": {"cell_angstrom": [[1.198, 4.73, 0.0], [-9.495, 0.0, 0.0], [0.0, 0.0, 28.843]], "elements": ["Si", "Si", "Si", "Si", "Ti", "Ti", "Ti", "Ti", "Si", "Si", "Si", "Si", "Si", "Si", "Si", "Si", "Ti", "Ti", "Ti", "Ti", "Si", "Si", "Si", "Si", "Si", "Si", "Si", "Si", "Ti", "Ti", "Ti", "Ti", "Si", "Si", "Si", "Si", "Al", "Al", "Al", "Al", "Co", "Co", "Co", "Co", "Al", "Al", "Al", "Al", "Co", "Co", "Co", "Co", "Al", "Al", "Al", "Al", "Co", "Co", "Co", "Co", "Al", "Al", "Al", "Al", "Co", "Co", "Co", "Co"], "positions_angstrom": [[-3.672, 2.64, 5.5], [-8.419, 2.64, 5.5], [-2.392, 0.714, 6.138], [-7.14, 0.714, 6.138], [-1.236, 2.984, 6.47], [-5.983, 2.984, 6.47], [-0.063, 0.208, 7.251], [-4.811, 0.208, 7.251], [-3.605, 2.415, 7.841], [-8.353, 2.415, 7.841], [-1.215, 4.353, 8.609], [-5.963, 4.353, 8.609], [-1.292, 1.83, 8.888], [-6.039, 1.83, 8.888], [-3.648, 3.791, 9.843], [-8.396, 3.791, 9.843], [-3.618, 1.25, 10.164], [-8.366, 1.25, 10.164], [-1.276, 3.163, 11.075], [-6.016, 3.187, 11.081], [-1.226, 0.609, 11.38], [-5.972, 0.67, 11.406], [-3.59, 2.545, 12.312], [-8.369, 2.589, 12.38], [-3.684, 0.07, 12.653], [-8.464, 0.084, 12.632], [-1.301, 1.984, 13.36], [-6.084, 1.967, 13.579], [-0.066, 4.227, 14.078], [-4.884, 4.126, 13.693], [-3.667, 1.469, 14.844], [-8.385, 1.368, 14.827], [-2.912, 3.818, 15.306], [-7.216, 3.601, 15.299], [-1.089, 2.256, 15.599], [-6.124, 0.622, 15.725], [1.0, 5.536, 17.342], [-5.816, 6.834, 17.419], [-1.539, 4.558, 17.278], [-3.255, 7.915, 17.325], [-1.145, 6.93, 17.362], [1.578, 7.907, 17.2], [-3.652, 5.571, 17.422], [-6.425, 4.455, 17.318], [0.275, 7.416, 19.304], [1.73, 3.845, 19.333], [-2.389, 6.237, 19.373], [-5.076, 5.028, 19.35], [-0.317, 5.044, 19.317], [2.332, 6.212, 19.329], [-2.99, 3.872, 19.337], [-4.49, 7.404, 19.355], [1.006, 5.632, 21.32], [-5.816, 6.815, 21.32], [-1.668, 4.45, 21.32], [-3.142, 7.997, 21.32], [-1.068, 6.815, 21.32], [1.605, 7.997, 21.32], [-3.742, 5.632, 21.32], [-6.415, 4.45, 21.32], [0.268, 7.406, 23.312], [1.744, 3.858, 23.312], [-2.405, 6.223, 23.312], [-5.078, 5.041, 23.312], [-0.331, 5.041, 23.312], [2.343, 6.223, 23.312], [-3.004, 3.858, 23.312], [-4.479, 7.406, 23.312]]}, "run_times": ["search of a film's placings with PET-MAD (68 atoms): 49 s on 16 vCPUs (AMD EPYC).", "r²SCAN+rVV10 relaxation of a slab, 5 runs (32 to 68 atoms): 40 to 245 s each on 16 vCPUs (AMD EPYC, Intel Xeon)."]}